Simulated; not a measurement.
{"formula": "Mg2Ir3Zn", "space_group": "P6_3/mmc", "property": "Bader charges", "method": {"name": "r²SCAN, with Bader's analysis of the density", "program": "our DFT code", "known_error": "In our tests on over 100 crystals, our DFT code's and VASP's mean charges of an element differed by 0.01 e in the median, and by about 0.3 e at most, in perchlorates, where our DFT code's match a calculation with all the electrons."}, "notes": ["A Bader charge is not an oxidation state: in a salt it's usually smaller, and in an alloy it also counts how the atoms share the space.", "Our own script averages the atoms' charges, and gives any maximum of the density on a bond between two like atoms of a non-metal or metalloid to those atoms.", "Electrons between the atoms, as in an electride, count as an atom's unless the density has a maximum there.", "The values leave out spin–orbit coupling."], "caution": "The crystal's structure or ground state is in some doubt; see the notes after the results.", "structure": {"cell": {"a": 5.274, "c": 7.966}, "sites": [["Mg", "4f", "1/3", "2/3", 0.0684], ["Ir", "6h", 0.8281, 0.6562, 0.25], ["Zn", "2a", 0, 0, 0]], "relaxed_in": "r²SCAN", "starting_structure": "a calculated one from the Open Quantum Materials Database"}, "values": {"mean_charges_e": {"Mg": 1.64, "Ir": -1.21, "Zn": 0.35}, "mean_basin_volumes_Å3": {"Mg": 5.9, "Ir": 24.0, "Zn": 12.1}}, "ground_state": {"method": "r²SCAN", "program": "our DFT code", "energy_above_hull_meV_per_atom": 94, "magnetic_order": "antiferromagnetic", "kind_of_order_is_decided_in_this_method": false}, "notes_on_the_results": {"notes": ["The remaining notes are on the crystal's structure and ground state.", "The magnetic order is undecided, since the lowest states are too close to rank with confidence. DFT often gives a metal weak moments that the real one lacks, so this one's may not be real.", "The moments vanish in a run with spin–orbit coupling, so the magnetic order that is given may exist only without it."]}, "run_times": {"this_property": ["Our DFT code, r²SCAN single point with Bader charges (24 atoms, 400 k-points, spin-polarised): 89 s on 16 vCPUs (Intel Xeon)."]}}